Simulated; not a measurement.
{"material": "amorphous W₇₀B₁₈Nb₁₂", "nominal_atomic_percent": {"B": 18.0, "Nb": 12.0, "W": 70.0}, "how_its_cells_were_made": "The learned potential PET-MAD-S 1.6 cooled 6 melts of about 100 atoms (starting temperature 4500 K) at 120 K/ps, with its pressure corrected to DFT's, to 45% of their starting temperature, and then to 300 K in a few ps. VASP, in r²SCAN at one k-point, without spin, then relaxed each glass's atoms and volume at 0 K. So fast a quench leaves more disorder than a real glass has, and the composition may really crystallise or unmix.", "cell": "Number 4 of 6. One cell's values scatter about the glass's.", "atoms_in_the_cell": {"B": 18, "Nb": 12, "W": 70}, "structure": {"method": "A learned potential's quench, relaxed in r²SCAN by VASP.", "cubic_cell_side_angstrom": 11.39, "positions_angstrom": {"B": [[8.9, 6.25, 6.19], [4.11, 10.31, 5.51], [3.44, 0.44, 9.67], [6.1, 7.57, 6.93], [11.1, 2.55, 11.22], [10.46, 8.07, 8.42], [4.86, 1.83, 3.81], [2.93, 5.91, 4.26], [1.02, 10.0, 0.4], [5.86, 7.35, 5.16], [1.84, 3.23, 8.8], [6.1, 2.52, 7.18], [10.52, 0.0, 8.56], [7.33, 1.25, 7.24], [4.74, 11.08, 0.94], [10.58, 10.77, 2.9], [4.63, 0.79, 10.9], [2.55, 3.41, 0.94]], "Nb": [[9.42, 4.07, 3.16], [9.74, 1.35, 6.85], [4.61, 4.72, 0.33], [2.55, 5.91, 1.8], [3.91, 8.15, 3.87], [9.58, 1.25, 3.54], [6.83, 0.63, 2.97], [8.01, 11.04, 8.9], [9.59, 4.36, 11.06], [1.09, 0.91, 9.64], [3.19, 3.59, 3.24], [8.8, 10.63, 0.76]], "W": [[6.3, 3.3, 2.73], [6.03, 9.75, 7.63], [5.06, 5.63, 3.28], [1.72, 1.4, 2.69], [8.86, 2.26, 1.17], [8.19, 7.85, 8.26], [4.85, 9.94, 10.21], [8.47, 9.64, 3.26], [8.43, 7.58, 1.08], [3.1, 5.3, 8.54], [0.72, 4.83, 7.33], [0.73, 9.9, 7.65], [0.46, 2.79, 4.7], [7.66, 2.64, 5.4], [7.23, 8.86, 10.53], [2.08, 6.97, 6.11], [3.68, 2.3, 7.62], [4.6, 6.0, 6.32], [0.25, 0.19, 4.92], [3.55, 2.73, 10.31], [10.75, 9.75, 10.1], [6.14, 9.57, 1.64], [7.38, 5.29, 4.65], [10.66, 8.93, 1.65], [10.87, 7.21, 6.32], [8.06, 3.07, 8.5], [3.3, 7.09, 10.48], [7.4, 5.69, 10.18], [4.44, 1.94, 1.45], [8.02, 11.14, 5.59], [9.63, 9.79, 7.12], [0.39, 3.43, 1.8], [3.36, 10.97, 7.6], [1.31, 4.5, 10.69], [10.61, 9.24, 4.62], [2.62, 4.11, 5.89], [9.8, 5.64, 8.4], [5.62, 1.06, 8.86], [6.83, 7.5, 3.15], [0.64, 5.27, 4.21], [1.04, 1.8, 7.11], [1.43, 10.13, 2.75], [10.89, 5.99, 1.62], [1.1, 7.72, 0.25], [5.53, 7.06, 9.08], [1.07, 7.27, 8.86], [6.88, 3.14, 10.93], [10.09, 7.14, 10.54], [2.97, 1.24, 5.15], [3.65, 8.35, 7.78], [4.09, 11.08, 3.2], [2.23, 9.61, 9.87], [5.43, 7.25, 0.78], [2.66, 0.2, 0.45], [6.75, 0.57, 0.09], [11.29, 0.51, 0.96], [10.88, 3.12, 8.9], [1.12, 7.61, 3.38], [9.55, 1.28, 10.23], [5.48, 0.69, 5.86], [9.6, 6.87, 3.8], [7.51, 5.29, 1.64], [9.76, 4.26, 6.04], [6.05, 9.71, 4.56], [3.34, 9.07, 1.13], [2.04, 9.65, 5.37], [7.18, 5.38, 7.28], [5.44, 4.1, 8.75], [5.15, 3.5, 5.43], [7.93, 8.15, 5.66]]}}, "density": {"method": "The volume that VASP's r²SCAN gave after the learned potential's quench.", "known_error": "Against 31 measured amorphous metals it was 3% high on average, and its root-mean-square error in a change was 9%.", "g_per_cm3": 15.9}, "resistivity": {"method": "Calculated by the Kubo–Greenwood formula, in r²SCAN without spin, by our plane-wave PAW DFT code, at 500 eV on a shifted 3×3×3 mesh. The formula's delta function is broadened to a half-width of 0.1 eV at 1/e of its height. The conductivity is averaged over the axes. The structure is VASP's relaxed one, with no thermal motion, so the temperature enters only by the Fermi function. Spin–orbit coupling, localisation beyond the cell, and a real sample's impurities, voids and surfaces are left out.", "known_error": "It narrowly missed our bar on 93 measured amorphous metals with under 40% of Mn, Fe and Co. It was about 10% low on average, and the root-mean-square error of the logarithm was 26% (32% among films), against 53% for one constant. By a split made afterwards, the 71 that are based on transition metals give 21% against 28%, with 83% of clearly different pairs in the right order, where our bar is 85%. All ten that measure over 300 µΩ cm came out at 0.4 to 0.7 of that. Only one of the 93 held nitrogen, and none was a boride or phosphide of an early transition metal.", "at_300_k_microohm_cm": 155.0, "at_other_broadenings_microohm_cm": {"0.05 eV": 158.0, "0.2 eV": 151.0, "0.4 eV": 142.0}, "notes_on_the_results": {"cautions": ["Among the checked alloys that were calculated at 100 to 200 µΩ cm, one constant did as well as this method (22%), so a small difference from another such alloy may not be real."]}}, "density_of_states": {"method": "Our sums over the same levels, in r²SCAN without spin, by our plane-wave PAW DFT code, each broadened by exp(−x²/s²) with s = 0.15 eV, and counting both spins.", "known_error": "It wasn't checked against measurements. A measured Sommerfeld coefficient is larger than the bare one, by the electrons' coupling to vibrations and spins.", "at_the_fermi_level_per_ev_and_atom": 0.53}, "run_times": ["r²SCAN ground state and Kubo–Greenwood sums in our DFT code (100 atoms): 214 s on 16 vCPUs (AMD EPYC)."]}